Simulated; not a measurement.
{"formula": "Sr2Ge", "space_group": "Fm-3m", "property": "phonon spectrum", "method": {"name": "harmonic phonons by finite displacements in r²SCAN", "program": "The DFT code for the forces and phonopy 4.13 for the interpolation, with our own scripts for the force constants and sums", "known_error": "In our tests of r²SCAN on insulators without moments, the highest optical frequency at Γ, without any longitudinal shift, was typically 1.3% from the measured one (91 crystals) and the entropy at 298 K 1.2% (62), with nine in ten within about 6 and 4%, but one soft polar mode was 30% too low."}, "notes": ["The force constants are from frozen waves at 8 distinct wavevectors, on a superlattice that is at least 21 Å across.", "The LO–TO splitting is from Born charges and ε∞ found by perturbation theory with r²SCAN.", "The optical frequencies at Γ are without the shift of the longitudinal modes.", "The sums over the modes are given whether or not the crystal survives to each temperature, and leave out anharmonicity and thermal expansion.", "An instability between the calculated wavevectors could be missed, as could a weak one to a uniform strain.", "The Debye temperature is that of a Debye spectrum with the same mean frequency, and can lie far from the usual one, which rests on the sound waves.", "The dispersion's lines are in the reciprocal axes of the conventional cell, and run from Γ up to the wave that doubles the primitive cell. A point with * is interpolated, which is least sure for the lowest branches, and can make a real mode imaginary. At ζ = 0 the longitudinal modes have their shift for that direction."], "values": {"has_imaginary_modes": false, "highest_frequency_cm-1": 162, "optical_frequencies_at_gamma_cm-1": [121, 121, 121, 124, 124, 124], "highest_longitudinal_frequency_at_gamma_cm-1": 162, "frequencies_at_zone_boundary_cm-1": {"X": [39, 64, 64, 104, 104, 127, 127, 134, 153], "L": [72, 72, 92, 103, 103, 117, 121, 121, 136]}, "dispersion_cm-1": {"(ζ, 0, 0)": {"ζ = 0": [0, 0, 0, 121, 121, 121, 124, 124, 162], "ζ = 1/4*": [21, 21, 46, 112, 118, 118, 126, 126, 162], "ζ = 1/2": [41, 41, 87, 89, 115, 115, 126, 126, 162], "ζ = 3/4*": [57, 57, 58, 109, 109, 119, 127, 127, 158], "ζ = 1": [39, 64, 64, 104, 104, 127, 127, 134, 153]}, "(ζ, ζ, 0)": {"ζ = 0": [0, 0, 0, 121, 121, 121, 124, 124, 162], "ζ = 1/4*": [31, 42, 57, 109, 114, 121, 124, 125, 159], "ζ = 1/2": [51, 77, 89, 96, 100, 122, 123, 123, 149], "ζ = 3/4*": [47, 70, 75, 98, 116, 122, 125, 130, 145], "ζ = 1": [39, 64, 64, 104, 104, 127, 127, 134, 153]}, "(ζ, ζ, ζ)": {"ζ = 0": [0, 0, 0, 121, 121, 121, 124, 124, 162], "ζ = 1/8*": [24, 24, 34, 118, 118, 118, 125, 125, 160], "ζ = 1/4": [46, 46, 66, 111, 114, 114, 123, 123, 156], "ζ = 3/8*": [64, 64, 89, 107, 108, 108, 121, 121, 147], "ζ = 1/2": [72, 72, 92, 103, 103, 117, 121, 121, 136]}}, "density_of_states": {"bin_width_cm-1": 10, "percent_of_modes": [0, 0, 1, 1, 4, 7, 8, 6, 6, 5, 12, 14, 24, 2, 5, 4, 1]}, "mean_frequency_cm-1": 102, "mean_frequency_by_element_cm-1": {"Sr": 96, "Ge": 115}, "debye_temperature_of_the_mean_frequency_K": 197, "widest_gap_cm-1": 0, "zero_point_energy_meV_per_atom": 19.1, "vibrational_free_energy_meV_per_atom": {"50 K": 18, "100 K": 11, "200 K": -18, "298 K": -58, "600 K": -226, "1000 K": -510}, "vibrational_entropy_J_per_K_mol_atoms": {"50 K": 7.1, "100 K": 19.0, "200 K": 34.6, "298 K": 44.2, "600 K": 61.5, "1000 K": 74.2}, "isochoric_heat_capacity_J_per_K_mol_atoms": {"50 K": 12.9, "100 K": 20.7, "200 K": 23.8, "298 K": 24.4, "600 K": 24.8, "1000 K": 24.9}, "isochoric_specific_heat_at_298_K_J_per_g_K": 0.295, "mean_on_site_force_constant_N_per_m": {"Sr": 53, "Ge": 60}, "rms_displacement_along_one_axis_at_298_K_Å": {"Sr": 0.121, "Ge": 0.107}, "rms_displacement_along_one_axis_at_0_K_Å": {"Sr": 0.048, "Ge": 0.047}}, "structure": {"cell": {"a": 7.646}, "sites": [["Sr", "8c", 0.25, 0.25, 0.25], ["Ge", "4a", 0, 0, 0]], "relaxed_in": "r²SCAN", "starting_structure": "a calculated one from the Alexandria database"}, "ground_state": {"method": "r²SCAN", "program": "dft", "energy_above_hull_meV_per_atom": 7, "magnetic_order": "none"}, "notes_on_the_results": {"notes": ["The zone's boundary is listed only where a wave doubles the cell. The softest mode there has 100% of its kinetic energy on Sr, and moves the atoms mostly along the wavevector. Sr moves furthest.", "The spectrum has no gap wider than 6 cm⁻¹.", "The remaining notes are on the crystal's structure and ground state.", "The crystal lies 7 meV per atom above another structure of this formula, a measured one (COD 1520914) in space group Pnma.", "At its size, the gap in r²SCAN is typically 20 to 40% too narrow, by our tests, and can be under half the real one."]}, "run_times": {"this_property": ["r²SCAN single point, 3 runs (3 atoms, 8×8×8 k-mesh): 5 to 27 s each on 4 vCPUs, summing to 49 s.", "r²SCAN single point, 12 runs: from 7 s (6 atoms, 256 k-points) to 24 s (12 atoms, 128 k-points) on 16 vCPUs, summing to 3.6 min.", "r²SCAN DFPT permittivity and Born charges with their ground state (3 atoms, 7×7×7 k-mesh, further k-points of its own for the field's response): 20 s on 4 vCPUs (AMD EPYC).", "phonopy, phonon spectrum and thermal properties from given force constants (3 atoms): 2 s on 4 vCPUs (AMD EPYC).", "phonopy, phonon density of states from given force constants (3 atoms): 2 s on 4 vCPUs (AMD EPYC).", "phonopy, phonon dispersion from given force constants (3 atoms): 1 s on 4 vCPUs (AMD EPYC).", "Together these used 62 vCPU-minutes."]}}